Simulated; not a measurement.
{"formula": "IrF5", "space_group": "C2/c", "property": "a calculation that gave no result", "of": {"calculation": "magnetocrystalline anisotropy", "settings": {"functional": "r2SCAN", "self-consistent": false}}, "method": {"name": "magnetocrystalline anisotropy, for the crystal as relaxed in r²SCAN+rVV10", "program": "dft"}, "notes": ["The remaining notes are on the crystal's structure and ground state.", "Without a U, the gap in r²SCAN+rVV10 of a compound with moments on an open d shell can be several times too narrow.", "The magnetic orders were compared without spin–orbit coupling, which is strong on Ir, and can change which is lowest.", "r²SCAN+rVV10 can choose the wrong magnetic order, or give one to a crystal that really has none."], "caution": "The crystal's structure or ground state is in some doubt; see the notes after the results.", "structure": {"cell": {"a": 9.515, "b": 4.793, "c": 7.165, "beta": 112.44}, "sites": [["Ir", "4a", 0, 0, 0], ["F", "4e", 0, 0.1725, 0.25], ["F", "8f", 0.0955, 0.3181, 0.9514], ["F", "8f", 0.1923, 0.1423, 0.6393]], "relaxed_in": "r²SCAN+rVV10", "starting_structure": "a calculated one from the Alexandria database"}, "ground_state": {"method": "r²SCAN+rVV10", "program": "dft", "energy_above_hull_meV_per_atom": 36, "magnetic_order": "antiferromagnetic"}, "notes_on_the_results": {"notes": ["The anisotropy is not settled, since second variation couldn't be solved, and self-consistent runs alone aren't made for an order of so low a symmetry. The finest k-mesh has 50 points, with a smearing of 0.05 eV.", "The remaining notes are on the crystal's structure and ground state.", "By the formula's charges, its Ir has four 5d electrons, and in an octahedron spin–orbit coupling usually leaves such an ion with no moment (J = 0). So the real crystal may well have no moments on Ir, and no order of them. In our tests K₂OsBr₆ and Ba₂YIrO₆ kept their moments even with the coupling, though both are really non-magnetic (Warzanowski et al., doi:10.1103/PhysRevB.108.125120, 2023; and Hammerath et al., arXiv:1707.06027, 2017)."]}, "run_times": {"this_calculation": ["r²SCAN single point with force-theorem magnetic anisotropy, stopped by an error (24 atoms, 50 k-points, spin-polarised): 40 s on 16 vCPUs (AMD EPYC).", "r²SCAN single point (24 atoms, 50 k-points, spin-polarised): 14 s on 16 vCPUs (AMD EPYC).", "pymatgen, Ewald sums of magnetic dipoles: 1 s on 4 vCPUs (AMD EPYC).", "Together these used 14 vCPU-minutes."]}}